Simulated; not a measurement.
{"formula": "SnGe2O6", "space_group": "C2/c", "property": "orbital make-up of the electronic states", "method": {"name": "r²SCAN, with Löwdin's projections of the states", "program": "our DFT code", "known_error": "In our tests on 61 crystals, our DFT code and VASP agreed within 0.05 eV on a centre and 1 point on a share nine times in ten, but another choice of orbitals often changes a share by 10 to 60% of itself, and typically moves a centre by 0.1 eV, or by 0.3 for an early metal's d and 0.7 for a metal's p."}, "notes": ["Our DFT code projects the states on free atoms' orbitals, made orthogonal by Löwdin's method, and our own script averages over energy, so counts and shares are approximate.", "A shell's centre is the mean energy of the middle 80% of its filled states, over all its element's atoms, and its marks are the means around their 10% and 90% points. Its count includes its share of the bonds, so a formally empty shell has one too.", "What a shell has below the lowest energy that is counted, as in the 2s bands of N, O and F, is left out, so its count can be short.", "Energies are from the valence-band top, and states are counted down to −12 eV, or −17 for Sn 5s and Ge 4s. A shell may have gaps between its marks, so its centre is a mean and needn't be a level. Weight in a distant band can pull a mark far out, and the centre too.", "The shares of the highest filled and the lowest empty state are means over any states that are degenerate with them. Those within 0.3 eV can differ, since a flatter band nearby can outweigh that state.", "The rest of the states lies in shells that aren't named, such as most elements' outer s, or in no orbital, as between the atoms.", "These states are calculated without spin–orbit coupling, which would split Sn 5p.", "The remaining notes are on the crystal's structure and ground state.", "The gap in r²SCAN is typically 20 to 30% too narrow, by our tests."], "values": {"filled_shells": {"Sn 5s": {"electrons_per_atom": 0.6, "centre_eV": -6.68, "lower_mark_eV": -8.1, "upper_mark_eV": -4.0}, "Sn 5p": {"electrons_per_atom": 0.9, "centre_eV": -3.94, "lower_mark_eV": -5.8, "upper_mark_eV": -1.8}, "Ge 4s": {"electrons_per_atom": 0.5, "centre_eV": -7.34, "lower_mark_eV": -8.5, "upper_mark_eV": -4.6}, "Ge 4p": {"electrons_per_atom": 1.0, "centre_eV": -3.92, "lower_mark_eV": -6.0, "upper_mark_eV": -1.6}, "O 2p": {"electrons_per_atom": 5.0, "centre_eV": -2.19, "lower_mark_eV": -5.9, "upper_mark_eV": -0.4}}, "shares_within_0.3_eV_of_the_valence_band_top_percent": {"O 2p": 98, "the rest": 1}, "shares_within_0.3_eV_of_the_conduction_band_bottom_percent": {"Sn 5s": 34, "Ge 4s": 24, "O 2p": 17, "Ge 4p": 2, "Sn 5p": 1, "the rest": 22}, "shares_of_the_highest_filled_state_percent": {"O 2p": 99, "the rest": 1}, "shares_of_the_lowest_empty_state_percent": {"Sn 5s": 35, "Ge 4s": 26, "O 2p": 15, "Ge 4p": 1, "the rest": 23}}, "structure": {"cell": {"a": 9.994, "b": 9.06, "c": 5.605, "beta": 109.53}, "sites": [["Sn", "4e", 0, 0.1014, 0.25], ["Ge", "8f", 0.1979, 0.4127, 0.2429], ["O", "8f", 0.1125, 0.07, 0.6367], ["O", "8f", 0.1306, 0.4908, 0.4617], ["O", "8f", 0.1507, 0.2291, 0.2036]], "relaxed_in": "r²SCAN", "starting_structure": "a calculated one from the Materials Project"}, "ground_state": {"method": "r²SCAN", "program": "our DFT code", "energy_above_hull_meV_per_atom": 78, "magnetic_order": "none"}, "run_times": {"this_property": ["Our DFT code, r²SCAN single point with density of states (18 atoms, 80 k-points, 891-point k-mesh for the density of states): 32 s on 16 vCPUs (AMD EPYC)."]}}